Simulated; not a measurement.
{"formula": "YAlO3", "space_group": "P6_3/mmc", "property": "relaxed structure and ground state", "method": {"name": "PBE", "program": "dft", "in_general": "The crystal is relaxed with density functional theory in a plane-wave PAW code, using PBE, a GGA functional, with spin. DFT starts from a learned potential's guess (PET-MAD or PET-OMat) where that lies near the starting structure, and from the starting structure too where the guess goes far. A few collinear magnetic orders are tried wherever a moment survives, and the relaxation keeps the starting symmetry unless such an order lowers it. All this is at 0 K, for perfectly ordered crystals, without zero-point energy, spin–orbit coupling, a Hubbard U or long-range dispersion forces.", "caveats": ["This hexagonal YAlO₃ follows an early report. A later study finds that compound to hold carbonate."]}, "values": {"volume_Å3_per_atom": 12.01, "density_g_per_cm3": 4.53, "formation_energy_eV_per_atom": -3.223, "band_gap_eV": 3.58, "least_direct_gap_eV": 3.9, "magnetic_order": "none"}, "structure": {"cell": {"a": 3.479, "c": 11.455}, "sites": [["Y", "2a", 0, 0, 0], ["Al", "2c", "1/3", "2/3", 0.25], ["O", "2b", 0, 0, 0.25], ["O", "4f", "1/3", "2/3", 0.0912]], "relaxed_in": "PBE", "starting_structure": "a calculated one from the Materials Project", "before_relaxation": {"space_group": "P6_3/mmc", "cell": {"a": 3.489, "c": 11.484}, "sites": [["Y", "2a", 0, 0, 0], ["Al", "2c", "1/3", "2/3", 0.25], ["O", "2b", 0, 0, 0.25], ["O", "4f", "1/3", "2/3", 0.0917]]}}, "notes_on_the_results": {"notes": ["Relaxed YAlO₃: space group P6_3/mmc, 10 atoms in the primitive cell, 12.01 Å³ per atom, 4.53 g/cm³", "Neighbours: Y has 8 O (6 at 2.26 and 2 at 2.86 Å). Al has 5 O (2 at 1.82 and 3 at 2.01 Å) [AlO₅ trigonal bipyramid]. O1 has 3 Al at 2.01 Å and 2 Y at 2.86 Å. O2 has 1 Al at 1.82 Å and 3 Y at 2.26 Å. The shortest Y–Y distance is 3.48 Å, Al–Al 3.48 Å and Y–Al 3.50 Å.", "Formation energy: −3.223 eV per atom, from hcp Y (space group P6_3/mmc), fcc Al (space group Fm-3m) and O₂ molecules.", "Magnetism: no moments survive from a start with parallel spins.", "Band gap (PBE): 3.58 eV, indirect, from K to Γ. The least direct gap is 3.90 eV, at Γ."]}, "run_times": {"this_calculation": ["The learned potential PET-MAD, first guess at the structure, which DFT may not use (10 atoms): 9 s on 4 vCPUs (Intel Xeon).", "PBE single point, 2 runs (10 atoms): 6 s (98 k-points, spin-polarised) and 16 s (484 k-points) on 4 vCPUs.", "PBE relaxation (10 atoms, 98 k-points, 6 steps): 5 s on 4 vCPUs (AMD EPYC).", "PBE single point with band energies, 2 runs (10 atoms, 98 k-points): 4 s (bands at 6 k-points) and 7 s (bands at 58 k-points) on 4 vCPUs.", "Together these used 3.1 vCPU-minutes."]}}